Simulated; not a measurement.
{"formula": "SrSeO3", "space_group": "Pnma", "property": "effective masses", "method": {"name": "r²SCAN without spin–orbit coupling or phonons, as the bare bands' conductivity masses, averaged over each edge's carriers at 300 K", "program": "The DFT code and BoltzTraP2 26.3.1", "known_error": "In our tests against HSE06 with spin–orbit coupling, r²SCAN's mean masses were 8% off for the electrons of 12 semiconductors and 13% off for the holes of nine, which were mostly too light."}, "notes": ["A carrier's mass is the harmonic mean over directions.", "The distance to the next band is the least at one k-point, among the states within 0.1 eV of the edge.", "Values are capped at 50 mₑ. A heavier mass is only rough, and the interpolation's noise can make it far too light.", "Coordinates of k are in the reciprocal axes of the conventional cell.", "The remaining notes are on the crystal's structure and ground state.", "The gap in r²SCAN is typically 20 to 30% too narrow, by our tests."], "values": {"electron_mass_mₑ": 2.8, "electron_masses_by_direction_mₑ": {"along c": 1.7, "along b": 2.8, "along a": 8.1}, "electron_density_of_states_mass_mₑ": 7.0, "effective_density_of_conduction_states_at_300_K_per_cm3": 4.7e+20, "conduction_bottom_at": "near k = (0, 0.17, 0.43)", "distance_to_the_next_conduction_band_eV": 0.0, "hole_mass_mₑ": 2.8, "hole_masses_by_direction_mₑ": {"along c": 1.2, "along b": 3.6, "along a": "over 50"}, "hole_density_of_states_mass_mₑ": 8.1, "effective_density_of_valence_states_at_300_K_per_cm3": 5.7e+20, "valence_top_at": "zone-boundary point k = (0, 0.5, 0.5)", "distance_to_the_next_valence_band_eV": 0.0}, "structure": {"cell": {"a": 12.519, "b": 5.475, "c": 4.467}, "sites": [["Sr", "4c", 0.1498, 0.25, 0.0279], ["Se", "4c", 0.421, 0.25, 0.9983], ["O", "4c", 0.4452, 0.25, 0.6241], ["O", "8d", 0.1647, 0.5103, 0.5331]], "relaxed_in": "r²SCAN", "starting_structure": "a calculated one from the Materials Project"}, "ground_state": {"method": "r²SCAN", "program": "dft", "energy_above_hull_meV_per_atom": 0, "magnetic_order": "none"}, "notes_on_the_results": {"notes": ["Holes, whose edge lies at the zone-boundary point k = (0, 0.5, 0.5): 1.25 mₑ along c, 3.59 along b and 91 along a, with a harmonic mean of 2.75. Their density-of-states mass, with all bands and valleys, is 8.07 mₑ. Four bands meet at the edge."]}, "run_times": {"this_property": ["r²SCAN single point with band energies, 6 runs (20 atoms, 40 k-points): from 9 s (bands at 44 k-points) to 18 s (bands at 320 k-points) on 16 vCPUs (AMD EPYC), summing to 85 s.", "r²SCAN single point with band energies (20 atoms, 40 k-points, bands at 2 k-points): 13 s on 4 vCPUs (AMD EPYC).", "BoltzTraP2, band interpolation and Boltzmann transport (20 atoms, 8 bands, 576 irreducible k-points): 15 s on 4 vCPUs (AMD EPYC).", "Together these used 25 vCPU-minutes."]}}